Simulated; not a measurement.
{"formula": "Co5(P2O7)4", "space_group": "P-1", "property": "Bader charges", "method": {"name": "r²SCAN+U (U = 2.3 eV on Co), with Bader's analysis of the density", "program": "our DFT code", "known_error": "In our tests on over 100 crystals, our DFT code's and VASP's mean charges of an element differed by 0.01 e in the median, and by about 0.3 e at most, in perchlorates, where our DFT code's match a calculation with all the electrons."}, "notes": ["Sites are numbered by element in the order of the structure's list, and are given only where an element's atoms differ by 0.05 e or more.", "A Bader charge is not an oxidation state: in a salt it's usually smaller, and in an alloy it also counts how the atoms share the space.", "Our own script averages the atoms' charges, and gives any maximum of the density on a bond between two like atoms of a non-metal or metalloid to those atoms.", "The remaining notes are on the crystal's structure and ground state.", "In our tests on oxides, the gap in r²SCAN with a U missed measured ones by 0.5 eV on average, and was about as often too wide as too narrow.", "r²SCAN+U can choose the wrong magnetic order, or give one to a crystal that really has none."], "values": {"mean_charges_e": {"Co": 1.83, "P": 3.88, "O": -1.44}, "charges_of_unlike_sites_e": {"O1": -1.59, "O2": -1.45, "O3": -1.45, "O4": -1.4, "O5": -1.43, "O6": -1.43, "O7": -1.43, "O8": -1.41, "O9": -1.36, "O10": -1.47, "O11": -1.34, "O12": -1.59, "O13": -1.39, "O14": -1.37}, "mean_basin_volumes_Å3": {"Co": 9.1, "P": 2.9, "O": 16.3}}, "structure": {"cell": {"a": 7.488, "b": 7.659, "c": 10.105, "alpha": 70.15, "beta": 86.65, "gamma": 87.07}, "sites": [["Co", "1a", 0, 0, 0], ["Co", "2i", 0.2419, 0.387, 0.3848], ["Co", "2i", 0.2569, 0.3379, 0.9404], ["P", "2i", 0.0508, 0.2591, 0.6885], ["P", "2i", 0.1816, 0.0557, 0.2612], ["P", "2i", 0.3439, 0.7168, 0.9843], ["P", "2i", 0.3408, 0.6965, 0.6992], ["O", "2i", 0.0148, 0.9246, 0.3281], ["O", "2i", 0.1256, 0.1955, 0.8373], ["O", "2i", 0.1083, 0.6075, 0.3219], ["O", "2i", 0.1557, 0.2041, 0.3298], ["O", "2i", 0.1319, 0.1475, 0.1022], ["O", "2i", 0.1972, 0.8418, 1.0157], ["O", "2i", 0.1992, 0.3301, 0.5781], ["O", "2i", 0.2119, 0.5395, 0.7757], ["O", "2i", 0.2654, 0.8422, 0.5767], ["O", "2i", 0.2927, 0.5144, 0.0398], ["O", "2i", 0.354, 0.9499, 0.2767], ["O", "2i", 0.3817, 0.7829, 0.8198], ["O", "2i", 0.4794, 0.3925, 0.3313], ["O", "2i", 0.5134, 0.7537, 0.0478]], "relaxed_in": "r²SCAN+U (U = 2.3 eV on Co)", "starting_structure": "a calculated one from the Alexandria database"}, "ground_state": {"method": "r²SCAN+U", "program": "our DFT code", "energy_above_hull_meV_per_atom": 128, "magnetic_order": "antiferromagnetic", "kind_of_order_is_decided_in_this_method": false}, "notes_on_the_results": {"notes": ["The basins leave out 3% of the cell, where the density is under 0.001 electrons per bohr³."]}, "run_times": {"this_property": ["Our DFT code, r²SCAN+U single point with Bader charges (82 atoms, 96 k-points, spin-polarised): 12 min on 32 vCPUs (AMD EPYC)."]}}